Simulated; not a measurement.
{"formula": "Ba2SrAs4", "space_group": "Fdd2", "property": "refractive index and optical absorption", "method": {"name": "r²SCAN+rVV10 by independent particles, moved to HSE06's gap, without excitons, local fields, phonons or spin–orbit coupling", "program": "dft", "known_error": "In our tests on 54 crystals with direct gaps over 1.2 eV, it missed the refractive index measured below the gap by 3% on average, while Abbe numbers were about a quarter too high, and absorption near the edge was often only half the measured."}, "notes": ["Local fields, which are strong in a molecule or a molecular ion, would lower the index most along its bonds, and can halve the birefringence.", "The onsets share the error of HSE06's gap. In our tests on 150 semiconductors to which it gave 1 to 4 eV, HSE06 missed the measured gap by 0.3 eV on average, and was up to about 1 eV too narrow in ionic ones."], "caution": "The crystal's structure or ground state is in some doubt; see the notes after the results.", "values": {"refractive_index_at_long_wavelengths": 3.04, "electronic_permittivity": 9.22, "refractive_index_at_589_nm": 3.75, "refractive_index_at_589_nm_by_polarisation": {"along a": 4.56, "along b": 3.34, "along c": 3.21}, "birefringence_at_long_wavelengths": 0.329, "birefringence_at_589_nm": 1.35, "abbe_number": null, "onset_of_direct_absorption_at_1_per_μm_eV": 1.43, "onset_above_band_gap_eV": 0.25, "onset_of_direct_absorption_at_10_per_μm_eV": 1.79, "direct_absorption_at_589_nm_per_μm": 16, "efficiency_of_an_ideal_solar_cell_0.5_μm_thick_by_direct_absorption_percent": 26.7}, "structure": {"cell": {"a": 15.409, "b": 18.753, "c": 6.078}, "sites": [["Ba", "16b", -0.0008, 0.168, 0], ["Sr", "8a", 0, 0, 0.5172], ["As", "16b", 0.0819, 0, 0.0145], ["As", "16b", 0.0943, 0.3287, 0.9967]], "relaxed_in": "r²SCAN+rVV10", "starting_structure": "a calculated one, made by putting other elements into a structure from the Materials Project or the Crystallography Open Database and relaxing it with the learned potential PET-OMat"}, "ground_state": {"method": "r²SCAN+rVV10", "program": "dft", "energy_above_hull_meV_per_atom": 7, "magnetic_order": "none"}, "notes_on_the_results": {"notes": ["Every transition is moved up by 0.42 eV, which makes the least direct gap 1.21 eV, as in HSE06. The band gap in HSE06 is 1.18 eV, and without phonons nothing is absorbed between the two.", "The transition across r²SCAN+rVV10's least direct gap, at Γ, is weak: its Kane energy 2|p|²/m is 0.14 eV, as a mean over polarisations (0.00 along a, 0.00 along b and 0.43 along c). The first transition at that point whose mean Kane energy is 1 eV or more lies 1.31 eV higher.", "The polarisations' onsets lie close together: their spread, from where one reaches 1 per μm to where all do, is 0.04 eV.", "Up to 8 eV, the mean ε₂, smoothed, has peaks of 8.4 at 2.4 eV, 8.5 at 3.3 eV and 10 at 5.1 eV.", "Light of 589 nm lies above the direct gap, so the index there is the real part of a complex one, which we haven't tested and which can change fast with the wavelength. The mean index doesn't rise from 656 nm to 486, where it is 3.53 and 3.21, so it has no Abbe number.", "Sunlight (AM1.5G) offers 41.0 mA/cm² above the band gap of 1.18 eV, of which a film 500 nm thick on a mirror, with no reflection at its front, absorbs 33.0. With only the radiative loss of a perfect absorber with that gap, a film's efficiency would be 26.7%.", "The remaining notes are on the crystal's structure and ground state.", "At its size, the gap in r²SCAN+rVV10 is typically 20 to 40% too narrow, by our tests, and can be under half the real one."]}, "run_times": {"this_property": ["HSE06 single point with band energies (14 atoms, 45 k-points, bands at 6 k-points): 88 s on 16 vCPUs (AMD EPYC).", "r²SCAN+rVV10 single point with independent-particle optics, 2 runs (14 atoms, 81 k-points): 1.7 min (1 k-point for the optics, 53 empty bands) and 26 min (107 empty bands) on 4 vCPUs (AMD EPYC).", "Together these used 2.2 vCPU-hours."]}}